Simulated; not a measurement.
{"formula": "CaSiO3", "space_group": "P2_1/c", "property": "point defect", "of": {"defect": "Li on Ca's site", "site": ["Ca", "4e", 0.0289, 0.1246, 0.2527]}, "method": {"name": "r²SCAN supercell at one k-point, searched from several starting structures in PBEsol, corrected for its size, and set against HSE06's band edges", "program": "VASP 6.6.1, with our DFT code for the band edges and the permittivity, and pydefect 0.10.1 for the correction", "known_error": "Twenty-four acceptors' levels were 0.26 eV from measured ones on average, and mostly too deep, and localised holes were up to 0.8 eV too deep; formation energies were 0.5 eV off for Schottky and Frenkel pairs, nearly all in halides, and a like calculation of neutral oxygen vacancies was 0.8 eV off."}, "notes": ["The remaining notes are on the crystal's structure and ground state.", "The gap in r²SCAN is typically 20 to 30% too narrow, by our tests."], "caution": "Some of these results are doubtful; see the notes after them.", "values": {"host_band_gap_eV": 6.71, "stable_charges": [0, -1], "further_charges_may_be_stable": true, "transition_levels": [{"charges": "0/-1", "above_valence_band_eV": 1.97, "below_conduction_band_eV": 4.74, "kind": "hole localised at the defect"}], "formation_energy_with_fermi_level_at_valence_band_top_eV": {"0": 1.8, "-1": 3.77}, "formation_energy_with_fermi_level_in_mid_gap_eV": 0.41, "growth_for_these_energies": {"favours_the_defect": "most", "chemical_potentials_from_elements_at_0_K_eV": {"Li": -3.11, "Ca": -6.19}, "in_equilibrium_with": ["O₂ gas at 1000 K and 1 bar", "solid Li₂Si₂O₅ from the Materials Project"]}, "unpaired_electrons": {"0": 1, "-1": 0}, "capture_of_a_carrier": {"charge_before": 0, "captures": "electron", "zero_phonon_line_eV": 4.74, "relaxation_energy_eV": 1.4, "mean_phonon_energy_meV": 69, "huang_rhys_factor": 20.1, "classical_barrier_to_nonradiative_capture_eV": 1.99, "emission_peak_if_radiative_eV": 3.34, "emission_width_at_300_K_eV": 0.79}}, "structure": {"cell": {"a": 7.075, "b": 7.32, "c": 15.417, "beta": 95.51}, "sites": [["Ca", "4e", 0.0289, 0.1246, 0.2527], ["Ca", "4e", 0.2601, 0.6266, 0.5998], ["Ca", "4e", 0.2632, 0.1218, 0.602], ["Si", "4e", 0.2306, 0.1584, 0.9075], ["Si", "4e", 0.2306, 0.5924, 0.9076], ["Si", "4e", 0.4434, 0.6238, 0.3015], ["O", "4e", 0.0346, 0.6392, 0.8494], ["O", "4e", 0.0358, 0.1124, 0.8479], ["O", "4e", 0.2337, 0.1223, 0.0092], ["O", "4e", 0.2369, 0.6278, 0.0099], ["O", "4e", 0.2725, 0.1242, 0.39], ["O", "4e", 0.2997, 0.6238, 0.2144], ["O", "4e", 0.3299, 0.1253, 0.201], ["O", "4e", 0.4063, 0.6967, 0.8644], ["O", "4e", 0.4076, 0.0556, 0.8642]], "relaxed_in": "r²SCAN", "starting_structure": "a measured one from the Crystallography Open Database"}, "ground_state": {"method": "r²SCAN", "program": "our DFT code", "energy_above_hull_meV_per_atom": 0, "magnetic_order": "none"}, "notes_on_the_results": {"notes": ["Charges from +1 to −1 were calculated, in a supercell of 120 atoms whose images lie 10.2 Å apart. There, at one mean-value k-point, away from Γ, VASP relaxed eleven defect structures with PBEsol, and then, with r²SCAN, the best at each charge that the defect held. A relaxation stops, often at its first step in the second functional, once it is predicted to gain under 4 meV more in the first or 8 meV in the second, and that gain is counted. One that runs out of steps may have up to 50 meV left. The size correction (after Kumagai and Oba) uses a static permittivity of 6.8 to 7.3 by axis. Of three sites it is on the one that is lowest at a charge of −1, by 0.01 and 0.04 eV in PBEsol. Its other charges were started only there, and on another site its levels may differ.", "Aligned by the mean electrostatic potential, HSE06's valence-band top lies 0.81 eV below r²SCAN's, and its conduction-band bottom 0.30 eV above r²SCAN's, whose gap is 5.60 eV with the supercell's settings. Unless it is said below, a deep level stays put while those edges move, so its depth changes by that edge's shift.", "At the level (0/−1) the hole is localised on a single O (one with 2 Ca and 1 Si neighbours). Its energy is taken from the orbital that it empties, in the distorted cell with that orbital filled, since r²SCAN would spread it out, and moves with the valence-band top from r²SCAN to HSE06. It isn't known whether the defect can turn positive, since no starting structure put a second hole into the first one's distortion.", "At a charge of −1, it has 5 O at 2.11 to 2.56 Å, where Ca had 7 O at 2.34 to 2.60 Å (of which 2 O are now 2.68 to 3.10 Å away), and lies 0.3 Å off the site. At a charge of 0 the defect has the localised hole. 71% of its orbital is on one O, with 21% on another O nearby. The first O's bond to Si, of 1.61 Å, lengthens by 0.05 Å, and its 2 bonds to Ca, of 2.26 to 2.35 Å, lengthen by between 0.16 and 0.33 Å. The O moves 0.18 Å relative to those neighbours.", "At a charge of 0 the defect can capture an electron from the conduction-band bottom, which frees 4.74 eV. The atoms then move, by 2.6 amu^½ Å in mass-weighted distance, and give 1.40 eV to phonons, so the emission peaks at 3.34 eV. Of that relaxation, 0.33 eV is the correction for the cell's size, mostly for the ions' polarisation beyond it. The motion and its forces are only those within the cell. By the forces that set off that motion, the phonons' mean energy is 69 meV, and so the Huang–Rhys factor is 20. That makes the band 0.73 eV wide at half its height in the cold, and 0.79 eV at 300 K. The two states' parabolas cross 2.0 eV up, which is the classical barrier to capture without light. Any error in HSE06's gap passes into these energies. Stiff modes rule the phonons' mean energy, so the Huang–Rhys factor is a lower bound. In our tests in GaN, this method's emission peaks were 0.15 to 0.9 eV too low.", "By this method a hole also traps itself in the perfect crystal, by 1.19 eV, so no more than the rest of its depth binds it to the defect.", "O₂ is taken as no richer than at 1000 K and 1 bar, and all else is at 0 K. With the Fermi level less than 2.94 eV below the conduction-band bottom its energy is below zero, so it would form until it had pushed the Fermi level back.", "Only the nearest neighbours are listed, so longer bonds may be left out. HSE06 often makes so wide a gap too narrow, by a few tenths of an eV or, in the widest, by over 2 eV, so levels may lie further from one edge or both than is given, and one just inside the true gap may be missed. The edges' error also passes into the formation energies of charged states, and of those with a shallow or localised carrier."]}, "run_times": {"this_property": ["Our DFT code, r²SCAN single point (60 atoms, 18 k-points): 12 s on 16 vCPUs (AMD EPYC).", "Our DFT code, HSE06 single point with band energies (60 atoms, 8 k-points, bands at 1 k-point): 2.9 min on 32 vCPUs (AMD EPYC).", "Our DFT code, r²SCAN single point with band energies (60 atoms, 24 k-points, bands at 4 k-points): 21 s on 16 vCPUs (AMD EPYC).", "Our DFT code, r²SCAN DFPT Γ-point phonons, permittivity and Born charges with their ground state (60 atoms, 18 k-points, further k-points of its own for the field's response): 5.3 min on 16 vCPUs (AMD EPYC).", "pydefect, finite-size charge corrections, 19 runs: 2 to 4 s each on 4 vCPUs, summing to 57 s.", "Its runs, timed or not, include those on the perfect crystal, and any on an element, but not those behind its hull of competing phases."]}}